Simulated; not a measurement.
{"formula": "Au2MnGe", "space_group": "Pmma", "property": "plasma frequency and Fermi velocity", "method": {"name": "r²SCAN", "program": "The DFT code and BoltzTraP2 26.3.1", "known_error": "In our tests on 28 metals, its plasma frequencies missed the measured ones by 13% in the median and were mostly too high, most of all in the magnets Fe and FeSn, at 1.7 and 2.6 times the measured."}, "notes": ["BoltzTraP2 interpolated the bands from 6270 irreducible k-points. The sums over the Fermi surface are at 300 K, without spin–orbit coupling. The plasma frequency is Drude's, unscreened. All electrons are taken to have one mean free path λ, which isn't calculated. Correlations that make electrons heavier are left out.", "These are the figures of the magnetic order that is given, and can change much with that order.", "The remaining notes are on the crystal's structure and ground state.", "r²SCAN can give a metal moments that are too large, or that the real one lacks, and can choose the wrong order."], "caution": "The crystal's structure or ground state is in some doubt; see the notes after the results.", "values": {"plasma_frequency_eV": 4.51, "rms_fermi_velocity_1e5_m_per_s": 6.28, "resistivity_times_mean_free_path_1e-16_ohm_m2": 16.5, "lowest_plasma_frequency_eV": 3.53, "highest_plasma_frequency_eV": 5.34, "resistivity_times_mean_free_path_along_best_axis_1e-16_ohm_m2": 12.7, "resistivity_times_mean_free_path_along_worst_axis_1e-16_ohm_m2": 24.4}, "structure": {"cell": {"a": 7.244, "b": 3.059, "c": 6.403}, "sites": [["Au", "4i", 0.0565, 0, 0.2152], ["Mn", "2f", 0.25, 0.5, 0.9128], ["Ge", "2e", 0.25, 0, 0.5624]], "relaxed_in": "r²SCAN", "starting_structure": "a calculated one from the Alexandria database"}, "ground_state": {"method": "r²SCAN", "program": "dft", "energy_above_hull_meV_per_atom": 113, "magnetic_order": "antiferromagnetic", "kind_of_order_is_decided_in_this_method": false}, "notes_on_the_results": {"notes": ["The plasma frequency is 5.34 eV along b, 4.48 along a and 3.53 along c, with a root mean square of 4.51. On their own k-mesh, these sums have 0.35 states per eV and atom at the Fermi level.", "The resistivity times λ is 12.7 × 10⁻¹⁶ Ω m² along b, 16.0 along a and 24.4 along c, with a harmonic mean of 16.5.", "The remaining notes are on the crystal's structure and ground state.", "The magnetic order is undecided, since the lowest states are too close to rank with confidence."]}, "run_times": {"this_property": ["r²SCAN single point with band energies, 33 runs (16 atoms, 312 k-points, spin-polarised): from 33 s (bands at 60 k-points) to 4.3 min (bands at 320 k-points) on 16 vCPUs, summing to 57 min.", "BoltzTraP2, band interpolation and Boltzmann transport, 5 runs (16 atoms, 16 bands): from 6 s (60 irreducible k-points) to 39 s (2,265 irreducible k-points) on 4 vCPUs (AMD EPYC), summing to 83 s.", "BoltzTraP2, band interpolation and Boltzmann transport (16 atoms, 16 bands, 6,270 irreducible k-points): 2.2 min on 32 vCPUs (AMD EPYC).", "Together these used 17 vCPU-hours."]}}